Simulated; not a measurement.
{"formula": "La2Rh3GeSi4", "space_group": "P-4m2", "property": "Bader charges", "method": {"name": "r²SCAN, with Bader's analysis of the density", "program": "our DFT code", "known_error": "In our tests on over 100 crystals, our DFT code's and VASP's mean charges of an element differed by 0.01 e in the median, and by about 0.3 e at most, in perchlorates, where our DFT code's match a calculation with all the electrons."}, "notes": ["Sites are numbered by element in the order of the structure's list, and are given only where an element's atoms differ by 0.05 e or more.", "A Bader charge is not an oxidation state: in a salt it's usually smaller, and in an alloy it also counts how the atoms share the space.", "Our own script averages the atoms' charges, and gives any maximum of the density on a bond between two like atoms of a non-metal or metalloid to those atoms.", "Electrons between the atoms, as in an electride, count as an atom's unless the density has a maximum there."], "structure": {"cell": {"a": 4.266, "c": 9.867}, "sites": [["La", "2g", 0, 0.5, 0.2553], ["Rh", "1a", 0, 0, 0], ["Rh", "2g", 0, 0.5, 0.6193], ["Ge", "1b", 0.5, 0.5, 0], ["Si", "1c", 0.5, 0.5, 0.5], ["Si", "1d", 0, 0, 0.5], ["Si", "2g", 0, 0.5, 0.8611]], "relaxed_in": "r²SCAN", "starting_structure": "a calculated one from the Alexandria database"}, "values": {"mean_charges_e": {"La": 1.55, "Rh": -1.21, "Ge": -0.38, "Si": 0.23}, "charges_of_unlike_sites_e": {"Rh1": -0.91, "Rh2": -1.36, "Si1": 0.36, "Si2": 0.37, "Si3": 0.09}, "mean_basin_volumes_Å3": {"La": 20.2, "Rh": 20.5, "Ge": 18.4, "Si": 14.8}}, "ground_state": {"method": "r²SCAN", "program": "our DFT code", "energy_above_hull_meV_per_atom": 87, "magnetic_order": "none"}, "run_times": {"this_property": ["Our DFT code, r²SCAN single point with Bader charges (10 atoms, 486 k-points): 32 s on 4 vCPUs (AMD EPYC)."]}}